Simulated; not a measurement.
{"formula": "TmPt3", "space_group": "Pm-3m", "property": "relaxed structure and ground state", "method": {"name": "r²SCAN", "program": "our DFT code", "spin_orbit_shift_from": {"band gap": "r²SCAN+SOC in VASP"}, "in_general": "The crystal is relaxed with density functional theory in our DFT code, a plane-wave PAW code, using r²SCAN, a meta-GGA functional, with spin. DFT starts from a learned potential's guess (PET-MAD or PET-OMat) where that lies near the starting structure, and from the starting structure too where the guess goes far. A few collinear magnetic orders are tried wherever a moment survives, and the relaxation keeps the starting symmetry unless such an order lowers it. All this is at 0 K, for perfectly ordered crystals, without zero-point energy, spin–orbit coupling, a Hubbard U or long-range dispersion forces.", "caveats": ["Holding 4f in the core leaves false steps in formation energy. Beyond La's own error against measurement, our sesquioxides in plain r²SCAN are bound too weakly by 0.4 eV for each Pr, 0.25 for Nd and 0.1 for Sm, and too strongly by up to 0.1 for Tb to Er and 0.2 for Tm.", "The steps are smaller in alloys. The energy above competing phases mostly cancels these steps. A frozen 4f shell overstates the lanthanides' contraction. In our r²SCAN tests against measured cells, insulators' volumes were typically 2% too large with Pr or Nd and 1 to 2% too small with Dy to Tm, against 0.5% too large with Y, La or Lu.", "Our PAW files hold the 4f electrons of Tm in the core, as those of a trivalent ion, so its 4f moments and levels are left out unless a method treats that shell by name."]}, "notes": ["Tm is calculated as trivalent, with its 4f electrons held in the core, so their moment and levels are left out. Its PAW file is pslibrary's, regenerated by Quantum ESPRESSO 7.5's atomic code with an added f projector that was set by agreement with VASP.", "Holding 4f in the core leaves false steps in formation energy. Beyond La's own error against measurement, our sesquioxides in plain r²SCAN are bound too weakly by 0.4 eV for each Pr, 0.25 for Nd and 0.1 for Sm, and too strongly by up to 0.1 for Tb to Er and 0.2 for Tm. Gd's and Lu's, with 4f in the valence, are 0.15 and 0.2 too weak on that scale. The steps are smaller in alloys. The energy above competing phases mostly cancels these steps. A frozen 4f shell overstates the lanthanides' contraction. In our r²SCAN tests against measured cells, insulators' volumes were typically 2% too large with Pr or Nd and 1 to 2% too small with Dy to Tm, against 0.5% too large with Y, La or Lu."], "values": {"volume_Å3_per_atom": 16.68, "density_g_per_cm3": 18.77, "band_gap_eV": 0.0, "band_gap_with_spin_orbit_eV": 0.0, "magnetic_order_without_4f_moments": "none"}, "structure": {"cell": {"a": 4.056}, "sites": [["Tm", "1a", 0, 0, 0], ["Pt", "3c", 0, 0.5, 0.5]], "relaxed_in": "r²SCAN", "starting_structure": "a measured one from the Crystallography Open Database", "before_relaxation": {"space_group": "Pm-3m", "cell": {"a": 4.04}, "sites": [["Tm", "1a", 0, 0, 0], ["Pt", "3c", 0, 0.5, 0.5]]}}, "measured": ["Measured at an unlisted temperature: a = 4.040 Å (Erdmann and Keller, Journal of Solid State Chemistry 7, 40, 1973; COD 1523571). The relaxed volume is 1.2% larger."], "notes_on_the_results": {"notes": ["Relaxed TmPt₃: space group Pm-3m, 4 atoms in the primitive cell, 16.68 Å³ per atom, 18.77 g/cm³", "Neighbours: Tm has 12 Pt at 2.87 Å [cuboctahedron]. Pt has 4 Tm at 2.87 Å and 8 Pt at 2.87 Å [cuboctahedron].", "Formation energy: −1.174 eV per atom, from hcp Tm (space group P6_3/mmc; taken without spin, though weak 5d moments would lower it by about 25 meV per atom) and fcc Pt (space group Fm-3m).", "Magnetism: no moments. No lower state came from starting with parallel spins. Tm's 4f moment is left out, since its 4f electrons are held in the core.", "Band gap (r²SCAN): none, so it is a metal. The density of states at the Fermi level, averaged over about 0.1 eV, is 0.72 per eV per atom.", "In VASP's r²SCAN it is a metal with spin–orbit coupling and without it. The coupling raises the density of states at the Fermi level by 0.02 per eV per atom, which would take the value in our DFT code's r²SCAN to 0.74.", "In VASP's r²SCAN the coupling raises the formation energy by 0.037 eV per atom, which would take the value in our DFT code's r²SCAN to −1.137."]}, "run_times": {"this_calculation": ["Our DFT code, r²SCAN single point, 4 runs (4 atoms): from 4 s (128 k-points, spin-polarised) to 6 s (500 k-points, spin-polarised, light settings) on 4 vCPUs (AMD EPYC), summing to 18 s.", "Our DFT code, r²SCAN relaxation, 2 runs (4 atoms, 5 steps): 14 s (9×9×9 k-mesh) and 16 s (3,456 k-points) on 4 vCPUs (AMD EPYC).", "Our DFT code, r²SCAN single point with band energies (4 atoms, 686 k-points, bands at 140 k-points): 6 s on 4 vCPUs (AMD EPYC)."]}}